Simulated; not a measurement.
{"material": "Rh(111) on HfO₂(210) (polar orthorhombic hafnia structure)", "family": "metal films on oxides and halides", "design": {"metal": "Rh(111)", "substrate": "o-HfO2(210)"}, "interface": "Rh(111) on HfO₂(210) (polar orthorhombic hafnia structure)", "metal_structure": "fcc", "model": "A clean film on a clean face, at 0 K. It is strained to a common cell with at least six of its atoms to a layer, and never to a smaller one or a multiple of that, even where the two lattices match, so it usually meets the face at many different sites. The work of adhesion is the work to part them, or twice the metal's surface energy if that is less. The contact angle follows from it by the Young–Dupré equation.", "method": "r²SCAN+rVV10 with PAW at 450 eV, in the DFT code. The learned potential PET-MAD searched for the face's reconstruction and the film's placing, and DFT relaxed the lowest that it found, with the ceramic's lower half held and the film's outer layers rigid. There is no dipole correction. Each material's crystal and surface energy, and an insulator's band edges, were calculated once beforehand, and aren't among this design's timed runs.", "check_against_measurements": {"summary": "The work of adhesion was compared with published wetting, mostly read at second hand (Harding 1970, Ogino 1973, Li 1992, Gladkikh 2015, and others). Nearly all is of liquid drops, whose works were divided by 0.78, the median ratio of the liquids' measured tensions to the calculated surface energies. On 46 pairs, changes were 0.73 J/m² off, against 0.84 for predicting none, but changes of substrate alone were no better than predicting none, and Fe, Co and Ni on silica came out about 1 J/m² too low. So the least change is supported only for a change of metal. A single contact angle, fitted to all pairs, does better, at 0.60. Pairs that reacted in the laboratory were left out, though some are allowed here, such as Ti on MgO. The angle was not scored, and the height and the barrier are unchecked. Three pairs that were found later, on Y₂O₃ and BaTiO₃, were missed by 0.4 to 0.6 J/m², and leave those figures nearly as they are. Only 16 of the listed crystals were compared, so the rest are unchecked, as are films of Sb, Bi and compounds.", "properties": {"work of adhesion": {"bar": "missed, with an error in a change of 0.73 J/m² where at most 0.45 was allowed, and 73% of signs right where 80% were needed", "least_change_taken_as_resolved": "0.8 J/m²"}}, "failed": {"a work of adhesion's change between two substrates": "an error in a change of 0.68 J/m², against a bar of 0.45 and 0.60 for predicting no change"}}, "known_limit": "The work to part is the strained film's, while the metal's surface energy is the unstrained one. The contact angle, the cap on the work of adhesion and any interface energy therefore mix the two, and may be biased where the strain changes the film's area by over 5%, as it does in this cell. The size of that bias wasn't calculated.", "work_of_adhesion_J_per_m2": 1.46, "work_to_part_J_per_m2": 1.46, "work_to_part_before_sides_relax_J_per_m2": 2.17, "work_to_part_by_PET_MAD_J_per_m2": 0.95, "given_back_as_sides_relax_J_per_m2": {"film": 0.21, "ceramic": 0.5}, "contact_angle_degrees": 117, "metal_surface_energy_J_per_m2": 2.67, "ceramic_surface_energy_mean_of_both_faces_J_per_m2": 1.91, "first_layer_above_highest_ceramic_atom_angstrom": 1.86, "first_layer_to_nearest_ceramic_atom": {"Rh–O": {"least_angstrom": 2.01, "mean_angstrom": 2.81, "film_atoms": 20, "film_atoms_near_the_least": 6, "near_means_within_angstrom": 0.35}, "Rh–Hf": {"least_angstrom": 2.69, "mean_angstrom": 3.18, "film_atoms": 20, "film_atoms_near_the_least": 6, "near_means_within_angstrom": 0.35}}, "in_the_top_angstrom_of_a_cell_of_the_bare_face": "4 O and 2 Hf", "area_angstrom2": 114.2, "film_principal_strains": [-0.0243, -0.0583], "angle_as_laid_between_film_shortest_in_plane_bond_and_face_shortest_repeat_degrees": 0.0, "k_mesh": [5, 1, 1], "electron_barrier_with_HSE06_edges_eV": 3.23, "ceramic_HSE06_gap_on_its_mesh_eV": 6.14, "barrier_range_over_the_middle_atoms_eV": 0.75, "barrier_definition": "The bulk's HSE06 conduction edge, lined up on the electrostatic potential at the slab's middle atoms, less the slab's r²SCAN+rVV10 Fermi level. The range is the span of those atoms' line-ups. That span is between single sites of a thin, relaxed slab, and isn't the mean's error. In 173 test designs the innermost atoms alone moved the mean by at most about 0.25 eV.", "bulk_HSE06_and_r2SCAN_edges_seconds_on_16_CPUs": 103, "crystals": ["HfO₂ is indexed in Pca21, with a = 5.230 Å, b = 5.018 Å, c = 5.045 Å, as DFT relaxed it. It started from the Materials Project's entry mp-685097, which PET-MAD relaxed first."], "structure_relaxed_by_PET_MAD": {"cell_angstrom": [[0.0, 5.045, 0.0], [-22.634, 0.0, 0.0], [0.0, 0.0, 28.529]], "elements": ["O", "O", "Hf", "Hf", "Hf", "Hf", "O", "O", "O", "O", "O", "O", "O", "O", "O", "O", "O", "O", "Hf", "Hf", "Hf", "Hf", "O", "O", "O", "O", "Hf", "Hf", "Hf", "Hf", "O", "O", "O", "O", "O", "O", "O", "O", "O", "O", "O", "O", "Hf", "Hf", "Hf", "Hf", "O", "O", "O", "O", "Hf", "Hf", "Hf", "Hf", "O", "O", "O", "O", "O", "O", "O", "O", "O", "O", "O", "O", "Hf", "Hf", "Hf", "Hf", "O", "O", "O", "O", "Hf", "Hf", "Hf", "Hf", "O", "O", "O", "O", "O", "O", "O", "O", "O", "O", "O", "O", "Hf", "Hf", "Hf", "Hf", "O", "O", "Rh", "Rh", "Rh", "Rh", "Rh", "Rh", "Rh", "Rh", "Rh", "Rh", "Rh", "Rh", "Rh", "Rh", "Rh", "Rh", "Rh", "Rh", "Rh", "Rh", "Rh", "Rh", "Rh", "Rh", "Rh", "Rh", "Rh", "Rh", "Rh", "Rh", "Rh", "Rh", "Rh", "Rh", "Rh", "Rh", "Rh", "Rh", "Rh", "Rh", "Rh", "Rh", "Rh", "Rh", "Rh", "Rh", "Rh", "Rh", "Rh", "Rh", "Rh", "Rh", "Rh", "Rh", "Rh", "Rh", "Rh", "Rh", "Rh", "Rh", "Rh", "Rh", "Rh", "Rh", "Rh", "Rh", "Rh", "Rh", "Rh", "Rh", "Rh", "Rh", "Rh", "Rh", "Rh", "Rh", "Rh", "Rh", "Rh", "Rh"], "positions_angstrom": [[-1.118, 0.884, 5.508], [-12.435, 0.884, 5.508], [-11.105, 2.067, 6.302], [-22.422, 2.067, 6.302], [-5.376, 0.134, 6.146], [-16.693, 0.134, 6.146], [-6.917, 1.157, 5.5], [-18.234, 1.157, 5.5], [-3.79, 1.349, 6.277], [-15.107, 1.349, 6.277], [-3.675, 3.916, 6.505], [-14.992, 3.916, 6.505], [-9.489, 0.938, 6.467], [-20.806, 0.938, 6.467], [-9.478, 3.449, 6.583], [-20.796, 3.449, 6.583], [-6.132, 3.438, 6.861], [-17.449, 3.438, 6.861], [-7.842, 2.287, 6.874], [-19.159, 2.287, 6.874], [-2.191, 0.112, 7.008], [-13.508, 0.112, 7.008], [-0.951, 3.43, 7.223], [-12.268, 3.43, 7.223], [-5.636, 0.897, 7.959], [-16.953, 0.897, 7.959], [-4.301, 2.605, 7.928], [-15.618, 2.605, 7.928], [-9.731, 4.888, 8.193], [-21.048, 4.888, 8.193], [-0.27, 0.979, 8.012], [-11.587, 0.979, 8.012], [-8.145, 1.214, 8.583], [-19.462, 1.214, 8.583], [-8.065, 3.75, 8.79], [-19.382, 3.75, 8.79], [-2.804, 1.268, 8.686], [-14.121, 1.268, 8.686], [-2.764, 3.77, 8.994], [-14.081, 3.77, 8.994], [-10.512, 3.242, 9.258], [-21.829, 3.242, 9.258], [-1.077, 2.526, 9.221], [-12.394, 2.526, 9.221], [-6.578, 0.004, 9.523], [-17.895, 0.004, 9.523], [-5.469, 3.215, 9.529], [-16.786, 3.215, 9.529], [-9.96, 0.695, 10.254], [-21.296, 0.725, 10.268], [-8.827, 2.472, 10.294], [-20.161, 2.495, 10.31], [-2.988, -0.018, 10.579], [-14.27, 0.038, 10.576], [-4.867, 0.692, 10.596], [-16.17, 0.741, 10.558], [-1.328, 1.254, 10.837], [-12.618, 1.272, 10.838], [-1.169, 3.791, 11.113], [-12.545, 3.798, 11.102], [-7.297, 1.23, 11.059], [-18.628, 1.238, 11.045], [-7.24, 3.75, 11.237], [-18.57, 3.753, 11.232], [-3.62, 3.238, 11.535], [-15.037, 3.494, 11.817], [-5.541, 2.482, 11.567], [-16.889, 2.46, 11.578], [-11.011, -0.013, 11.879], [-22.354, 0.04, 11.868], [-9.791, 3.283, 11.881], [-21.13, 3.356, 11.927], [-3.036, 0.72, 12.657], [-14.383, 0.881, 12.623], [-1.938, 2.549, 12.649], [-13.165, 2.598, 12.728], [-7.405, 4.935, 12.875], [-18.754, 4.939, 12.872], [-9.255, 0.766, 12.994], [-20.565, 0.865, 12.994], [-5.862, 1.169, 13.264], [-17.146, 1.068, 13.187], [-5.683, 3.735, 13.216], [-17.15, 3.598, 13.293], [-0.377, 1.375, 13.233], [-11.699, 1.313, 13.258], [-0.409, 3.839, 13.683], [-11.61, 3.783, 13.563], [-8.212, 3.424, 14.085], [-19.65, 3.617, 14.17], [-10.052, 2.496, 13.794], [-21.375, 2.533, 13.822], [-4.315, 4.954, 13.932], [-15.594, 4.749, 13.684], [-3.171, 3.212, 14.114], [-14.254, 3.313, 14.33], [-12.186, 2.901, 16.43], [-12.178, 5.43, 16.387], [-14.462, 4.138, 16.221], [-16.788, 2.871, 16.431], [-14.522, 6.667, 16.338], [-16.807, 5.398, 16.313], [-19.053, 4.114, 16.017], [-21.306, 2.891, 16.532], [-19.045, 6.637, 16.44], [-21.301, 5.392, 16.427], [-23.458, 4.14, 15.7], [-25.759, 2.844, 16.076], [-23.51, 6.629, 16.355], [-25.739, 5.353, 16.462], [-28.052, 4.123, 16.498], [-30.294, 2.919, 15.948], [-28.022, 6.653, 16.303], [-30.275, 5.448, 16.436], [-9.918, 4.178, 16.446], [-9.917, 6.689, 16.455], [-10.736, 2.901, 18.633], [-10.738, 5.422, 18.652], [-13.009, 4.161, 18.622], [-15.271, 2.886, 18.632], [-13.007, 6.681, 18.605], [-15.255, 5.398, 18.451], [-17.552, 4.156, 18.566], [-19.788, 2.894, 18.648], [-17.528, 6.671, 18.654], [-19.794, 5.404, 18.61], [-22.082, 4.166, 18.657], [-24.331, 2.93, 18.453], [-22.074, 6.682, 18.654], [-24.31, 5.436, 18.665], [-26.57, 4.165, 18.664], [-28.863, 2.89, 18.622], [-26.577, 6.708, 18.534], [-28.836, 5.425, 18.637], [-31.099, 4.159, 18.622], [-31.09, 6.692, 18.634], [-9.252, 2.899, 20.842], [-9.252, 5.422, 20.842], [-11.516, 4.16, 20.842], [-13.779, 2.899, 20.842], [-11.516, 6.683, 20.842], [-13.779, 5.422, 20.842], [-16.042, 4.16, 20.842], [-18.306, 2.899, 20.842], [-16.042, 6.683, 20.842], [-18.306, 5.422, 20.842], [-20.569, 4.16, 20.842], [-22.833, 2.899, 20.842], [-20.569, 6.683, 20.842], [-22.833, 5.422, 20.842], [-25.096, 4.16, 20.842], [-27.359, 2.899, 20.842], [-25.096, 6.683, 20.842], [-27.359, 5.422, 20.842], [-29.623, 4.16, 20.842], [-29.623, 6.683, 20.842], [-12.27, 2.899, 23.029], [-12.27, 5.422, 23.029], [-14.533, 4.16, 23.029], [-16.797, 2.899, 23.029], [-14.533, 6.683, 23.029], [-16.797, 5.422, 23.029], [-19.06, 4.16, 23.029], [-21.324, 2.899, 23.029], [-19.06, 6.683, 23.029], [-21.324, 5.422, 23.029], [-23.587, 4.16, 23.029], [-25.85, 2.899, 23.029], [-23.587, 6.683, 23.029], [-25.85, 5.422, 23.029], [-28.114, 4.16, 23.029], [-30.377, 2.899, 23.029], [-28.114, 6.683, 23.029], [-30.377, 5.422, 23.029], [-10.007, 4.16, 23.029], [-10.007, 6.683, 23.029]]}, "structure_relaxed_by_DFT": {"cell_angstrom": [[0.0, 5.045, 0.0], [-22.634, 0.0, 0.0], [0.0, 0.0, 28.529]], "elements": ["O", "O", "Hf", "Hf", "Hf", "Hf", "O", "O", "O", "O", "O", "O", "O", "O", "O", "O", "O", "O", "Hf", "Hf", "Hf", "Hf", "O", "O", "O", "O", "Hf", "Hf", "Hf", "Hf", "O", "O", "O", "O", "O", "O", "O", "O", "O", "O", "O", "O", "Hf", "Hf", "Hf", "Hf", "O", "O", "O", "O", "Hf", "Hf", "Hf", "Hf", "O", "O", "O", "O", "O", "O", "O", "O", "O", "O", "O", "O", "Hf", "Hf", "Hf", "Hf", "O", "O", "O", "O", "Hf", "Hf", "Hf", "Hf", "O", "O", "O", "O", "O", "O", "O", "O", "O", "O", "O", "O", "Hf", "Hf", "Hf", "Hf", "O", "O", "Rh", "Rh", "Rh", "Rh", "Rh", "Rh", "Rh", "Rh", "Rh", "Rh", "Rh", "Rh", "Rh", "Rh", "Rh", "Rh", "Rh", "Rh", "Rh", "Rh", "Rh", "Rh", "Rh", "Rh", "Rh", "Rh", "Rh", "Rh", "Rh", "Rh", "Rh", "Rh", "Rh", "Rh", "Rh", "Rh", "Rh", "Rh", "Rh", "Rh", "Rh", "Rh", "Rh", "Rh", "Rh", "Rh", "Rh", "Rh", "Rh", "Rh", "Rh", "Rh", "Rh", "Rh", "Rh", "Rh", "Rh", "Rh", "Rh", "Rh", "Rh", "Rh", "Rh", "Rh", "Rh", "Rh", "Rh", "Rh", "Rh", "Rh", "Rh", "Rh", "Rh", "Rh", "Rh", "Rh", "Rh", "Rh", "Rh", "Rh"], "positions_angstrom": [[-1.118, 0.884, 5.508], [-12.435, 0.884, 5.508], [-11.105, 2.067, 6.302], [-22.422, 2.067, 6.302], [-5.376, 0.134, 6.146], [-16.693, 0.134, 6.146], [-6.917, 1.157, 5.5], [-18.234, 1.157, 5.5], [-3.79, 1.349, 6.277], [-15.107, 1.349, 6.277], [-3.675, 3.916, 6.505], [-14.992, 3.916, 6.505], [-9.489, 0.938, 6.467], [-20.806, 0.938, 6.467], [-9.478, 3.449, 6.583], [-20.796, 3.449, 6.583], [-6.132, 3.438, 6.861], [-17.449, 3.438, 6.861], [-7.842, 2.287, 6.874], [-19.159, 2.287, 6.874], [-2.191, 0.112, 7.008], [-13.508, 0.112, 7.008], [-0.951, 3.43, 7.223], [-12.268, 3.43, 7.223], [-5.636, 0.897, 7.959], [-16.953, 0.897, 7.959], [-4.301, 2.605, 7.928], [-15.618, 2.605, 7.928], [-9.731, 4.888, 8.193], [-21.048, 4.888, 8.193], [-0.27, 0.979, 8.012], [-11.587, 0.979, 8.012], [-8.145, 1.214, 8.583], [-19.462, 1.214, 8.583], [-8.065, 3.75, 8.79], [-19.382, 3.75, 8.79], [-2.804, 1.268, 8.686], [-14.121, 1.268, 8.686], [-2.764, 3.77, 8.994], [-14.081, 3.77, 8.994], [-10.512, 3.242, 9.258], [-21.829, 3.242, 9.258], [-1.077, 2.526, 9.221], [-12.394, 2.526, 9.221], [-6.578, 0.004, 9.523], [-17.895, 0.004, 9.523], [-5.469, 3.215, 9.529], [-16.786, 3.215, 9.529], [-9.962, 0.689, 10.24], [-21.283, 0.715, 10.252], [-8.82, 2.468, 10.286], [-20.156, 2.491, 10.304], [-2.975, -0.008, 10.574], [-14.269, 0.022, 10.575], [-4.86, 0.688, 10.582], [-16.163, 0.723, 10.55], [-1.307, 1.249, 10.817], [-12.618, 1.261, 10.828], [-1.167, 3.787, 11.103], [-12.535, 3.779, 11.077], [-7.298, 1.226, 11.051], [-18.622, 1.239, 11.041], [-7.251, 3.748, 11.231], [-18.568, 3.754, 11.23], [-3.627, 3.263, 11.56], [-15.013, 3.435, 11.801], [-5.546, 2.478, 11.559], [-16.887, 2.455, 11.567], [-11.001, -0.041, 11.857], [-22.343, 0.035, 11.854], [-9.801, 3.266, 11.864], [-21.136, 3.343, 11.901], [-2.996, 0.721, 12.627], [-14.337, 0.794, 12.608], [-1.928, 2.551, 12.649], [-13.159, 2.545, 12.685], [-7.397, 4.925, 12.877], [-18.741, 4.93, 12.876], [-9.255, 0.742, 12.955], [-20.555, 0.847, 12.958], [-5.82, 1.139, 13.215], [-17.087, 1.024, 13.142], [-5.704, 3.697, 13.215], [-17.137, 3.56, 13.294], [-0.368, 1.375, 13.21], [-11.695, 1.266, 13.232], [-0.389, 3.845, 13.679], [-11.652, 3.733, 13.552], [-8.236, 3.415, 14.058], [-19.631, 3.589, 14.133], [-10.057, 2.455, 13.764], [-21.366, 2.516, 13.796], [-4.289, 4.903, 13.858], [-15.587, 4.719, 13.687], [-3.13, 3.19, 14.134], [-14.303, 3.136, 14.363], [-12.2, 2.983, 16.299], [-12.206, 5.506, 16.301], [-14.469, 4.222, 16.209], [-16.797, 2.95, 16.314], [-14.543, 6.744, 15.981], [-16.801, 5.488, 16.233], [-19.051, 4.195, 15.982], [-21.296, 2.98, 16.441], [-19.043, 6.717, 16.313], [-21.31, 5.478, 16.319], [-23.477, 4.223, 15.696], [-25.775, 2.976, 16.15], [-23.521, 6.734, 16.28], [-25.775, 5.495, 16.33], [-28.086, 4.233, 16.357], [-30.336, 3.002, 15.955], [-28.049, 6.759, 16.26], [-30.299, 5.526, 16.328], [-9.953, 4.259, 16.334], [-9.941, 6.758, 16.379], [-10.73, 2.976, 18.528], [-10.73, 5.496, 18.554], [-12.993, 4.239, 18.538], [-15.263, 2.974, 18.522], [-13.0, 6.762, 18.491], [-15.235, 5.504, 18.317], [-17.533, 4.229, 18.459], [-19.773, 2.956, 18.542], [-17.513, 6.748, 18.55], [-19.776, 5.476, 18.486], [-22.058, 4.229, 18.557], [-24.307, 2.967, 18.454], [-22.05, 6.743, 18.553], [-24.293, 5.478, 18.504], [-26.565, 4.228, 18.509], [-28.85, 2.965, 18.501], [-26.569, 6.756, 18.484], [-28.829, 5.493, 18.54], [-31.089, 4.233, 18.514], [-31.084, 6.759, 18.527], [-9.241, 2.966, 20.74], [-9.241, 5.488, 20.74], [-11.504, 4.227, 20.74], [-13.768, 2.966, 20.74], [-11.504, 6.749, 20.74], [-13.768, 5.488, 20.74], [-16.031, 4.227, 20.74], [-18.294, 2.966, 20.74], [-16.031, 6.749, 20.74], [-18.294, 5.488, 20.74], [-20.558, 4.227, 20.74], [-22.821, 2.966, 20.74], [-20.558, 6.749, 20.74], [-22.821, 5.488, 20.74], [-25.085, 4.227, 20.74], [-27.348, 2.966, 20.74], [-25.085, 6.749, 20.74], [-27.348, 5.488, 20.74], [-29.611, 4.227, 20.74], [-29.611, 6.749, 20.74], [-12.259, 2.966, 22.927], [-12.259, 5.488, 22.927], [-14.522, 4.227, 22.927], [-16.785, 2.966, 22.927], [-14.522, 6.749, 22.927], [-16.785, 5.488, 22.927], [-19.049, 4.227, 22.927], [-21.312, 2.966, 22.927], [-19.049, 6.749, 22.927], [-21.312, 5.488, 22.927], [-23.576, 4.227, 22.927], [-25.839, 2.966, 22.927], [-23.576, 6.749, 22.927], [-25.839, 5.488, 22.927], [-28.102, 4.227, 22.927], [-30.366, 2.966, 22.927], [-28.102, 6.749, 22.927], [-30.366, 5.488, 22.927], [-9.995, 4.227, 22.927], [-9.995, 6.749, 22.927]]}, "run_times": ["search of a film's placings with PET-MAD (176 atoms): 205 s on 16 vCPUs (AMD EPYC).", "r²SCAN+rVV10 relaxation of a slab, 5 runs (80 to 176 atoms): 135 to 3,523 s each on 16 vCPUs (AMD EPYC, Intel Xeon).", "r²SCAN+rVV10 levels of a slab (176 atoms): 214 s on 16 vCPUs (AMD EPYC)."]}